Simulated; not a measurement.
{"formula": "C7H13NO2", "space_group": "P-1", "property": "orbital make-up of the electronic states", "method": {"name": "r²SCAN+rVV10, with Löwdin's projections of the states", "program": "our DFT code", "known_error": "In our tests on 61 crystals, our DFT code and VASP agreed within 0.05 eV on a centre and 1 point on a share nine times in ten, but another choice of orbitals often changes a share by 10 to 60% of itself, and typically moves a centre by 0.1 eV, or by 0.3 for an early metal's d and 0.7 for a metal's p."}, "notes": ["Our DFT code projects the states on free atoms' orbitals, made orthogonal by Löwdin's method, and our own script averages over energy, so counts and shares are approximate.", "A shell's centre is the mean energy of the middle 80% of its filled states, over all its element's atoms, and its marks are the means around their 10% and 90% points. Its count includes its share of the bonds, so a formally empty shell has one too.", "What a shell has below the lowest energy that is counted, as in the 2s bands of N, O and F, is left out, so its count can be short.", "Energies are from the valence-band top, and states are counted down to −12 eV. A shell may have gaps between its marks, so its centre is a mean and needn't be a level. Weight in a distant band can pull a mark far out, and the centre too.", "The shares of the highest filled and the lowest empty state are means over any states that are degenerate with them. Those within 0.3 eV can differ, since a flatter band nearby can outweigh that state.", "The rest of the states lies in shells that aren't named, such as most elements' outer s, or in no orbital, as between the atoms.", "The remaining notes are on the crystal's structure and ground state.", "In a crystal of molecules, the gap in r²SCAN+rVV10 was typically 35 to 45% narrower than by G₀W₀ in our tests."], "structure": {"cell": {"a": 4.99, "b": 6.339, "c": 12.14, "alpha": 95.96, "beta": 102.92, "gamma": 111.12}, "sites": [["C", "2i", -0.0035, 0.3398, 0.2835], ["C", "2i", 0.0836, 0.7763, 0.8437], ["C", "2i", 0.1654, 0.6004, 0.2951], ["C", "2i", 0.1744, 0.244, 0.3693], ["C", "2i", 0.1829, 0.2838, 0.106], ["C", "2i", 0.3555, 0.5445, 0.1256], ["C", "2i", 0.4427, 0.6563, 0.2525], ["H", "2i", 0.0142, 0.6655, 0.2434], ["H", "2i", 0.0918, 0.6898, 0.4572], ["H", "2i", 0.1923, 0.9635, 0.8531], ["H", "2i", 0.1036, 0.2079, 0.0136], ["H", "2i", 0.211, 0.6884, 0.6923], ["H", "2i", 0.2502, 0.722, 0.8937], ["H", "2i", 0.2173, 0.6214, 0.0751], ["H", "2i", 0.3067, 0.9062, 0.4058], ["H", "2i", 0.3307, 0.205, 0.1467], ["H", "2i", 0.4477, 0.7195, 0.4633], ["H", "2i", 0.4061, 0.4081, 0.6953], ["H", "2i", 0.4445, 0.416, 0.9047], ["H", "2i", 0.4411, 0.1561, 0.7335], ["O", "2i", 0.1907, 0.2986, 0.4747], ["O", "2i", 0.2982, 0.1211, 0.3332], ["N", "2i", 0.2578, 0.7348, 0.4151]], "relaxed_in": "r²SCAN+rVV10", "starting_structure": "a measured one from the Crystallography Open Database"}, "values": {"filled_shells": {"C 2p": {"electrons_per_atom": 2.8, "centre_eV": -4.41, "lower_mark_eV": -8.7, "upper_mark_eV": -1.8}, "H 1s": {"electrons_per_atom": 0.7, "centre_eV": -4.97, "lower_mark_eV": -9.5, "upper_mark_eV": -1.9}, "O 2p": {"electrons_per_atom": 4.7, "centre_eV": -2.38, "lower_mark_eV": -6.4, "upper_mark_eV": -0.1}, "N 2p": {"electrons_per_atom": 4.0, "centre_eV": -6.83, "lower_mark_eV": -9.2, "upper_mark_eV": -3.2}}, "shares_within_0.3_eV_of_the_valence_band_top_percent": {"O 2p": 79, "C 2p": 11, "H 1s": 4, "N 2p": 4, "the rest": 2}, "shares_within_0.3_eV_of_the_conduction_band_bottom_percent": {"C 2p": 43, "O 2p": 25, "H 1s": 16, "N 2p": 1, "the rest": 15}, "shares_of_the_highest_filled_state_percent": {"O 2p": 64, "C 2p": 20, "H 1s": 7, "N 2p": 6, "the rest": 3}, "shares_of_the_lowest_empty_state_percent": {"C 2p": 46, "O 2p": 26, "H 1s": 14, "the rest": 14}}, "ground_state": {"method": "r²SCAN+rVV10", "program": "our DFT code", "energy_above_hull_meV_per_atom": 72, "magnetic_order": "none"}, "notes_on_the_results": {"notes": ["The remaining notes are on the crystal's structure and ground state.", "Its volume ends 8% smaller than in the measured structure from which it began. The calculation leaves out thermal and zero-point expansion."]}, "run_times": {"this_property": ["Our DFT code, r²SCAN+rVV10 single point with density of states (46 atoms, 90 k-points, 600-point k-mesh for the density of states): 2.6 min on 16 vCPUs (Intel Xeon)."]}}